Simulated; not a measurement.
{"formula": "Ca3Si2O7", "space_group": "P2_1/c", "property": "surface energy and band edges", "of": {"face": "(1 0 -1)", "termination": "O, with O at 0.22 Å, Ca at 0.37 Å and SiO at 1.45 Å beneath it as cut"}, "method": {"name": "r²SCAN on a slab, with HSE06 for the band edges that are marked so", "program": "dft", "known_error": "In our tests on ten faces, ionisation energies were on average 0.4 eV off in HSE06 and 0.8 in r²SCAN, and up to 1.1 and 1.7 too low (MgO), and seven faces' affinities 0.3 and 0.4 eV off on average, and up to 0.9 and 1.2; the surface energy is untested."}, "notes": ["The band edges are the crystal's own, and leave out the face's states in the gap.", "The cut isn't flat, but goes round some atoms.", "The cut breaks 18.8 Ca–O (2.29 to 2.60 Å) bonds per nm², for the two new faces together.", "The slab is bare and stoichiometric. A learned potential (PET-OMat) chose its cut and starting positions, from which r²SCAN relaxed it, with its middle held. A reconstruction may have been missed.", "The remaining notes are on the crystal's structure and ground state.", "The gap in r²SCAN is typically 20 to 30% too narrow, by our tests."], "structure": {"cell": {"a": 7.859, "b": 8.89, "c": 10.56, "beta": 119.5}, "sites": [["Ca", "4e", 0.2094, 0.0751, 0.1684], ["Ca", "4e", 0.285, 0.0929, 0.8411], ["Ca", "4e", 0.2896, 0.5587, 0.0089], ["Si", "4e", 0.0161, 0.2156, 0.4102], ["Si", "4e", 0.4324, 0.734, 0.296], ["O", "4e", 0.0266, 0.1036, 0.9015], ["O", "4e", 0.0671, 0.163, 0.5729], ["O", "4e", 0.1568, 0.1415, 0.3569], ["O", "4e", 0.21, 0.6542, 0.2029], ["O", "4e", 0.4213, 0.6021, 0.857], ["O", "4e", 0.451, 0.1021, 0.089], ["O", "4e", 0.4924, 0.2391, 0.3217]], "relaxed_in": "r²SCAN", "starting_structure": "a measured one from the Crystallography Open Database", "slab": {"atoms": 144, "thickness_A": 22.6, "surface_cell": {"a": 8.89, "b": 9.57, "gamma": 90.0}}}, "values": {"surface_energy_J_per_m2": 0.96, "ionisation_energy_eV": 6.78, "electron_affinity_eV": 1.7, "ionisation_energy_hse06_eV": 7.56, "electron_affinity_hse06_eV": 1.39, "gap_at_face_eV": 4.21, "filled_surface_states_above_valence_top_eV": 0.61, "empty_surface_states_below_conduction_bottom_eV": 0.27, "tensile_surface_stress_averaged_over_directions_N_per_m": 0.3, "outer_atoms_move_out_from_slab_middle_A": {"O": 0.04}}, "ground_state": {"method": "r²SCAN", "program": "dft", "energy_above_hull_meV_per_atom": 5, "magnetic_order": "none"}, "run_times": {"this_property": ["The learned potential PET-OMat, first guess at the structure, which DFT may not use (48 atoms): 12 s on 4 vCPUs (Intel Xeon).", "The learned potential PET-OMat, screening and relaxations of candidate slabs, 4 runs: from 5.2 min (at most 128 atoms, 1 face) to 14 min (at most 200 atoms, 6 faces) on 16 vCPUs (AMD EPYC), summing to 34 min.", "r²SCAN relaxation in a fixed cell, 8 runs (cell with vacuum): from 4.4 min (96 atoms, 6 k-points, 7 steps) to 21 min (144 atoms, 6 k-points, 11 steps) on 16 vCPUs, summing to 82 min.", "r²SCAN single point, 14 runs: from 9 s (48 atoms, 3×3×3 k-mesh) to 3.7 min (144 atoms, 9 k-points, cell with vacuum) on 16 vCPUs (AMD EPYC), summing to 20 min.", "r²SCAN single point with band energies, 4 runs (144 atoms, 9 k-points, cell with vacuum): from 7.8 min (bands at 17 k-points) to 24 min (bands at 20 k-points) on 16 vCPUs (AMD EPYC), summing to 62 min.", "r²SCAN single point with band energies, 2 runs (48 atoms, 12 k-points, bands at 1 k-point): 22 to 23 s each on 4 vCPUs (AMD EPYC).", "HSE06 single point, 2 runs: 2.7 min (48 atoms, 12 k-points) and 64 min (96 atoms, 4 k-points, cell with vacuum) on 16 vCPUs (AMD EPYC).", "HSE06 single point, 2 runs (96 atoms, 4 k-points, cell with vacuum): 86 min to 1.7 h each on 32 vCPUs (AMD EPYC).", "Together these used 171 vCPU-hours.", "These runs were for 4 cuts of its faces together."]}}